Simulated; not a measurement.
{"formula": "C13H14N2O2S", "space_group": "P2_1", "property": "effective masses", "method": {"name": "r²SCAN+rVV10 without spin–orbit coupling or phonons, as the bare bands' conductivity masses, averaged over each edge's carriers at 300 K", "program": "The DFT code and BoltzTraP2 26.3.1"}, "notes": ["A carrier's mass is the harmonic mean over directions.", "The distance to the next band is the least at one k-point, among the states within 0.1 eV of the edge.", "A density-of-states mass gives the effective density of states at 300 K, and can lie under the conductivity mass where a band isn't parabolic.", "Values are capped at 50 mₑ. A heavier mass is only rough, and the interpolation's noise can make it far too light.", "Coordinates of k are in the reciprocal axes of the conventional cell.", "The remaining notes are on the crystal's structure and ground state.", "In a crystal of molecules, the gap in r²SCAN+rVV10 was typically 35 to 45% narrower than by G₀W₀ in our tests."], "caution": "Some of these results are doubtful; see the notes after them.", "values": {"electron_mass_mₑ": 2.4, "electron_masses_by_direction_mₑ": {"at 16° from [10−1]": 1.7, "along b": 2.6, "at 13° from [101]": 3.8}, "electron_density_of_states_mass_mₑ": 2.1, "effective_density_of_conduction_states_at_300_K_per_cm3": 7.7e+19, "conduction_bottom_at": "zone-boundary point k = (0.5, 0, −0.5)", "distance_to_the_next_conduction_band_eV": 0.05, "hole_mass_mₑ": 13, "hole_masses_by_direction_mₑ": {"along b": 5.0, "along a": 26, "normal to the ab plane": "over 50"}, "hole_density_of_states_mass_mₑ": 7.6, "effective_density_of_valence_states_at_300_K_per_cm3": 5.3e+20, "valence_top_at": "Γ", "distance_to_the_next_valence_band_eV": 0.17}, "structure": {"cell": {"a": 8.119, "b": 5.537, "c": 13.65, "beta": 102.09}, "sites": [["C", "2a", 0.0031, 0.0138, 0.3169], ["C", "2a", 0.0175, 0.2343, 0.3667], ["C", "2a", 0.0734, 0.0946, 0.1273], ["C", "2a", 0.1006, 0.7934, 0.577], ["C", "2a", 0.1281, 0.3549, 0.6784], ["C", "2a", 0.1568, 1, 0.0484], ["C", "2a", 0.2324, 0.6368, 0.5701], ["C", "2a", 0.2444, 0.417, 0.6214], ["C", "2a", 0.2529, 0.1377, 0.0029], ["C", "2a", 0.3595, 0.7054, 0.51], ["C", "2a", 0.4071, 0.8214, 0.8222], ["C", "2a", 0.4382, 0.1891, 0.884], ["C", "2a", 0.4896, 0.0423, 0.815], ["H", "2a", 0.0629, 0.5647, 0.8892], ["H", "2a", 0.0903, 0.9642, 0.5376], ["H", "2a", 0.0967, 0.2864, 0.1436], ["H", "2a", 0.1184, 0.3578, 0.3606], ["H", "2a", 0.1375, 0.1849, 0.7184], ["H", "2a", 0.138, 0.8114, 0.0283], ["H", "2a", 0.2787, 0.3263, 0.0217], ["H", "2a", 0.3361, 0.8859, 0.4785], ["H", "2a", 0.3476, 0.2948, 0.6179], ["H", "2a", 0.3572, 0.5804, 0.4476], ["H", "2a", 0.4143, 0.6581, 0.7802], ["H", "2a", 0.4238, 0.586, 0.2323], ["H", "2a", 0.4864, 0.6981, 0.5567], ["H", "2a", 0.4663, 0.374, 0.906], ["O", "2a", 0.1336, 0.6794, 0.2229], ["O", "2a", 0.3135, 0.032, 0.2891], ["N", "2a", 0.312, 0.8281, 0.8906], ["N", "2a", 0.3318, 0.0563, 0.9278], ["S", "2a", 0.1494, 0.9364, 0.2432]], "relaxed_in": "r²SCAN+rVV10", "starting_structure": "a measured one from the Crystallography Open Database"}, "ground_state": {"method": "r²SCAN+rVV10", "program": "dft", "energy_above_hull_meV_per_atom": 246, "magnetic_order": "none"}, "notes_on_the_results": {"notes": ["Holes, whose edge lies at Γ: 5.02 mₑ along b, 25.6 along a and 2300 normal to the ab plane, with a harmonic mean of 12.6. Their density-of-states mass, with all bands and valleys, is 7.65 mₑ. At the edge's own wavevector, the next band lies 0.41 eV lower. Among the states within 0.1 eV of the edge, that vertical distance falls to about 0.17 eV.", "HSE06 puts the valence top at zone-boundary point k = (0, 0, 0.5), so the holes' masses may differ from these.", "The remaining notes are on the crystal's structure and ground state.", "Its volume ends 8% smaller than in the measured structure from which it began. The calculation leaves out thermal and zero-point expansion."], "on_the_method": {"known_error": "We have no test on crystals of molecules or on bands as narrow as its holes', whose masses depend strongly on the functional, and whose real carriers often hop as small polarons."}}, "run_times": {"this_property": ["r²SCAN+rVV10 single point with band energies, 5 runs (64 atoms, 18 k-points): from 25 s (bands at 33 k-points) to 2.4 min (bands at 320 k-points) on 16 vCPUs (AMD EPYC), summing to 7.2 min.", "BoltzTraP2, band interpolation and Boltzmann transport (64 atoms, 5 bands, 281 irreducible k-points): 3 s on 4 vCPUs (AMD EPYC).", "Together these used 1.9 vCPU-hours."]}}